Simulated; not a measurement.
{"series": "Competing phases: rutile TiO₂ with n times 1 Mg for Ti and 2 F for O, in the lowest arrangement found, stress-free", "what_changes": "the share", "about": "These values are gathered from the members' own records, and the series may have further members that aren't given here. A pair of members is compared in the methods that have both. The methods disagree on it if two put it in opposite orders, each by more than any stated margin, and it's otherwise too close to tell if one is within that margin. Signs are counted likewise. A percentage is null where the mean size is within the margin. Agreement between methods doesn't show that they're right.", "quantities": [{"quantity": "the anatase phase's energy over the rutile one's, in meV per formula unit", "methods_and_checks": [{"for": ["n = 0"], "about": "DFT in VASP at 0 K, in small ordered cells, from structures that the learned potential PET-MAD proposed. Each functional has its own relaxations, but for HSE06, which is on the r²SCAN+rVV10 structures. Of the checks against measurements that bear on such cells, r²SCAN+rVV10 passed none and missed 1, as the members' records say. Every method here puts undoped anatase, brookite and α-PbO₂-type TiO₂ below rutile, though all three are measured to lie above it."}, {"for": ["n = 1 in 16 formula units, Ti₁₅MgO₃₀F₂", "n = 1 in 8 formula units, Ti₇MgO₁₄F₂"], "about": "DFT in VASP at 0 K, in small ordered cells, from structures that the learned potential PET-MAD proposed. Each functional has its own relaxations, but for HSE06, which is on the r²SCAN+rVV10 structures. Of the checks against measurements that bear on such cells, r²SCAN+rVV10 passed none and missed 1, as the members' records say. A doped cell is one arrangement in one shape of cell, either of which can decide the sign of a change. Every method here puts undoped anatase, brookite and α-PbO₂-type TiO₂ below rutile, though all three are measured to lie above it."}], "members": [{"member": "n = 0", "r²SCAN+rVV10": -4.3, "PBEsol": -62.8, "LDA": -34.6, "HSE06": -91.3}, {"member": "n = 1 in 16 formula units, Ti₁₅MgO₃₀F₂", "r²SCAN+rVV10": 21.2, "PBEsol": -36.1, "LDA": -8.9, "HSE06": -62.3}, {"member": "n = 1 in 8 formula units, Ti₇MgO₁₄F₂", "r²SCAN+rVV10": 55.8, "PBEsol": -2.7, "LDA": 26.5, "HSE06": -20.7}], "agreement": {"margin": 1.5, "all methods": {"on_each_member's_sign": {"agree": 1, "disagree": 2}, "on_each_pair's_order": {"agree": 3, "disagree": 0}}, "PBEsol against r²SCAN+rVV10": {"on_each_member's_sign": {"agree": 1, "disagree": 2}, "on_each_pair's_order": {"agree": 3, "disagree": 0}, "mean_difference": -58.1, "mean_absolute_difference_as_percent_of_the_mean_size": 214.4, "mean_absolute_difference_in_changes_between_members_as_percent_of_their_mean_size": 2.0}, "LDA against r²SCAN+rVV10": {"on_each_member's_sign": {"agree": 2, "disagree": 1}, "on_each_pair's_order": {"agree": 3, "disagree": 0}, "mean_difference": -29.9, "mean_absolute_difference_as_percent_of_the_mean_size": 110.3, "mean_absolute_difference_in_changes_between_members_as_percent_of_their_mean_size": 1.7}, "HSE06 against r²SCAN+rVV10": {"on_each_member's_sign": {"agree": 1, "disagree": 2}, "on_each_pair's_order": {"agree": 3, "disagree": 0}, "mean_difference": -82.3, "mean_absolute_difference_as_percent_of_the_mean_size": 303.8, "mean_absolute_difference_in_changes_between_members_as_percent_of_their_mean_size": 17.5}}}, {"quantity": "the α-PbO₂-type phase's energy over the rutile one's, in meV per formula unit", "methods_and_checks": [{"for": ["n = 0"], "about": "DFT in VASP at 0 K, in small ordered cells, from structures that the learned potential PET-MAD proposed. Each functional has its own relaxations, but for HSE06, which is on the r²SCAN+rVV10 structures. Of the checks against measurements that bear on such cells, r²SCAN+rVV10 passed none and missed 1, as the members' records say. Every method here puts undoped anatase, brookite and α-PbO₂-type TiO₂ below rutile, though all three are measured to lie above it."}, {"for": ["n = 1 in 16 formula units, Ti₁₅MgO₃₀F₂", "n = 1 in 8 formula units, Ti₇MgO₁₄F₂"], "about": "DFT in VASP at 0 K, in small ordered cells, from structures that the learned potential PET-MAD proposed. Each functional has its own relaxations, but for HSE06, which is on the r²SCAN+rVV10 structures. Of the checks against measurements that bear on such cells, r²SCAN+rVV10 passed none and missed 1, as the members' records say. A doped cell is one arrangement in one shape of cell, either of which can decide the sign of a change. Every method here puts undoped anatase, brookite and α-PbO₂-type TiO₂ below rutile, though all three are measured to lie above it."}], "members": [{"member": "n = 0", "r²SCAN+rVV10": -26.6, "PBEsol": -22.4, "LDA": -28.5, "HSE06": -6.2}, {"member": "n = 1 in 16 formula units, Ti₁₅MgO₃₀F₂", "r²SCAN+rVV10": -17.8, "PBEsol": -13.0, "LDA": -20.7, "HSE06": 2.0}, {"member": "n = 1 in 8 formula units, Ti₇MgO₁₄F₂", "r²SCAN+rVV10": -3.9, "PBEsol": 2.5, "LDA": -7.6, "HSE06": 20.4}], "agreement": {"margin": 1.5, "all methods": {"on_each_member's_sign": {"agree": 1, "disagree": 2}, "on_each_pair's_order": {"agree": 3, "disagree": 0}}, "PBEsol against r²SCAN+rVV10": {"on_each_member's_sign": {"agree": 2, "disagree": 1}, "on_each_pair's_order": {"agree": 3, "disagree": 0}, "mean_difference": 5.13, "mean_absolute_difference_as_percent_of_the_mean_size": 31.9, "mean_absolute_difference_in_changes_between_members_as_percent_of_their_mean_size": 9.7}, "LDA against r²SCAN+rVV10": {"on_each_member's_sign": {"agree": 3, "disagree": 0}, "on_each_pair's_order": {"agree": 3, "disagree": 0}, "mean_difference": -2.83, "mean_absolute_difference_as_percent_of_the_mean_size": 17.6, "mean_absolute_difference_in_changes_between_members_as_percent_of_their_mean_size": 7.9}, "HSE06 against r²SCAN+rVV10": {"on_each_member's_sign": {"agree": 1, "disagree": 2}, "on_each_pair's_order": {"agree": 3, "disagree": 0}, "mean_difference": 21.5, "mean_absolute_difference_as_percent_of_the_mean_size": 133.5, "mean_absolute_difference_in_changes_between_members_as_percent_of_their_mean_size": 19.8}}}]}